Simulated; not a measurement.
{"formula": "Nb3SBr6Cl", "space_group": "P3m1", "property": "relaxed structure and formation energy", "method": {"name": "r²SCAN+rVV10", "program": "dft", "known_error": "On layered crystals in our tests, it missed measured formation enthalpies by 0.08 eV per atom and volumes by 1.9% on average. Its competing phases and elements may have used any of our builds. Put on one zero, their energies agreed within 0.13 meV per atom in nine of ten, but about one magnetic run in fifty ended in another state."}, "notes": ["A learned potential took the relaxation's first steps, and DFT finished it. No distortion of lower symmetry was looked for, except any that an order of spins or orbitals brings, so the crystal may be unstable against one.", "The hull is built from a list of measured and predicted phases of these elements, in the same method. Most of those were relaxed by a learned potential and then loosely by DFT, which in a few left the potential's cell as it was.", "In our tests the cohesive energies of 22 transition metals missed by 0.4 eV per atom on average, and a compound carries its elements' errors in proportion.", "A label such as Br1 counts that element's sites, in the structure's order.", "The formation energy is relative to bcc Nb, orthorhombic S₈, solid Br₂ and Cl₂ molecules.", "Our list of phases has no other structure of this formula, so none was compared."], "caution": "Some of these results are doubtful; see the notes after them.", "values": {"formation_energy_eV_per_atom": -1.255, "energy_above_hull_meV_per_atom": 7, "cohesive_energy_eV_per_atom": 4.31, "band_gap_eV": 0.96, "gap_is_direct": true, "least_direct_gap_eV": 0.96, "density_g_per_cm3": 5.02, "volume_Å3_per_atom": 24.8, "magnetic_order": "none", "dimensions_of_bonding": 2, "is_polar": true, "nearest_neighbours_Å": {"Nb–S": 2.39, "Nb–Br": 2.55, "Nb–Cl": 2.71}, "neighbours": {"Nb": "1 S at 2.39 Å, 4 Br (2 at 2.55 and 2 at 2.69 Å), 1 Cl at 2.71 Å and 2 Nb at 2.88 Å [NbSBr₄Cl octahedron, angles 78 to 108°]", "S": "3 Nb at 2.39 Å", "Br1": "2 Nb at 2.69 Å (102° apart)", "Br2": "2 Nb at 2.55 Å (69° apart)", "Cl": "3 Nb at 2.71 Å"}, "lowest_mixture_of_other_formulas": [{"formula": "Nb3SBr7", "space_group": "P3m1", "share_of_atoms": 0.857, "formation_energy_eV_per_atom": -1.196, "structure_is_from": "the Materials Project"}, {"formula": "Nb3SCl7", "space_group": "P3m1", "share_of_atoms": 0.143, "formation_energy_eV_per_atom": -1.661, "structure_is_by_analogy": true}], "energy_above_that_mixture_meV_per_atom": 7}, "structure": {"cell": {"a": 7.053, "c": 6.333}, "sites": [["Nb", "3d", 0.1361, 0.8639, 0], ["S", "1a", 0, 0, 0.2709], ["Br", "3d", 0.5021, 0.4979, 0.231], ["Br", "3d", 0.83, 0.17, 0.7319], ["Cl", "1b", "1/3", "2/3", 0.8035]], "relaxed_in": "r²SCAN+rVV10", "before_relaxation": {"source": "a calculated one, made by putting other elements into a structure from the Materials Project or the Crystallography Open Database and relaxing it with the learned potential PET-OMat", "space_group": "P3m1", "cell": {"a": 7.148, "c": 7.039}, "sites": [["Nb", "3d", 0.1364, 0.8636, 0], ["S", "1a", 0, 0, 0.2424], ["Br", "3d", 0.5017, 0.4983, 0.2084], ["Br", "3d", 0.8331, 0.1669, 0.7538], ["Cl", "1b", "1/3", "2/3", 0.824]]}}, "notes_on_the_results": {"notes": ["Through its 1 S, 4 Br and 1 Cl, Nb shares edges with 4 Nb.", "The strongest bonds, judged by their lengths, form layers, and the shortest contact between those is S–Br at 3.58 Å.", "No lower state came from starting with parallel or opposed spins.", "The band gap is direct, at M.", "At its size, the gap in r²SCAN+rVV10 is typically 20 to 40% too narrow, by our tests, and can be under half the real one."]}, "run_times": {"relaxation_and_ground_state": ["The learned potential PET-MAD, first guess at the structure, which DFT may not use (11 atoms): 16 s on 4 vCPUs (Intel Xeon).", "r²SCAN+rVV10 single point, 4 runs (11 atoms): from 8 s (48 k-points, light settings) to 50 s (48 k-points, spin-polarised) on 4 vCPUs, summing to 1.7 min.", "r²SCAN+rVV10 relaxation (11 atoms, 80 k-points, 8 steps): 12 s on 16 vCPUs (Intel Xeon Platinum 8488C).", "r²SCAN+rVV10 relaxation (11 atoms, 162 k-points, 2 steps): 31 s on 4 vCPUs (Intel Xeon Platinum 8124M).", "r²SCAN+rVV10 single point with band energies, 2 runs (11 atoms, 5×5×5 k-mesh): 21 s (bands at 75 k-points) and 23 s (bands at 29 k-points) on 4 vCPUs.", "Together these used 16 vCPU-minutes."]}}